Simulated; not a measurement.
{"formula": "Sr2GaSi", "space_group": "Amm2", "property": "Bader charges", "method": {"name": "r²SCAN, with Bader's analysis of the density", "program": "our DFT code", "known_error": "In our tests on over 100 crystals, our DFT code's and VASP's mean charges of an element differed by 0.01 e in the median, and by about 0.3 e at most, in perchlorates, where our DFT code's match a calculation with all the electrons."}, "notes": ["A Bader charge is not an oxidation state: in a salt it's usually smaller, and in an alloy it also counts how the atoms share the space.", "Our own script averages the atoms' charges, and gives any maximum of the density on a bond between two like atoms of a non-metal or metalloid to those atoms.", "Electrons between the atoms, as in an electride, count as an atom's unless the density has a maximum there."], "structure": {"cell": {"a": 4.228, "b": 4.719, "c": 11.798}, "sites": [["Sr", "2a", 0, 0, 0], ["Sr", "2b", 0.5, 0, 0.2801], ["Ga", "2a", 0, 0, 0.7005], ["Si", "2b", 0.5, 0, 0.5756]], "relaxed_in": "r²SCAN", "starting_structure": "a calculated one from the Materials Project"}, "values": {"mean_charges_e": {"Sr": 1.31, "Ga": -1.09, "Si": -1.53}, "mean_basin_volumes_Å3": {"Sr": 22.2, "Ga": 35.2, "Si": 38.0}}, "ground_state": {"method": "r²SCAN", "program": "our DFT code", "energy_above_hull_meV_per_atom": 3, "magnetic_order": "none"}, "run_times": {"this_property": ["Our DFT code, r²SCAN single point with Bader charges (4 atoms, 1,760 k-points): 31 s on 4 vCPUs (AMD EPYC)."]}}